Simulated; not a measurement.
{"formula": "Sr2MnAs2", "space_group": "Cmc2_1", "property": "electric field gradients and quadrupole couplings", "method": {"name": "r²SCAN+rVV10", "program": "dft", "known_error": "In our tests on 74 crystals, none a known magnet or with a U, 83 quadrupole couplings lay typically 10% from the measured ones, but small ones can be far off, and in four salts with nearly degenerate d orbitals Fe's Mössbauer splittings were mostly 1.6 to 3 times too large."}, "notes": ["The gradients are for atoms at rest. Vzz is the tensor's principal value of largest size. A coupling is the size of eQVzz/h, for the isotope's tabulated quadrupole moment Q (Stone, IAEA, INDC(NDS)-0833, 2021). A site's number counts its element's sites in the structure's order.", "The gradients are those of the magnetic state, whose order, uneven filling of the orbitals or slight distortion can give a site a gradient or an asymmetry that the structure's symmetry forbids. Where it makes a site's atoms differ, the largest is given. An NQR line leaves out the hyperfine field of that order, which would split it.", "The remaining notes are on the crystal's structure and ground state.", "Without a U, the gap in r²SCAN+rVV10 of a compound with moments on an open d shell can be several times too narrow.", "r²SCAN+rVV10 can choose the wrong magnetic order, or give one to a crystal that really has none."], "caution": "Some of these results are doubtful; see the notes after them.", "structure": {"cell": {"a": 4.381, "b": 16.421, "c": 7.649}, "sites": [["Sr", "4a", 0, 0.0361, 0], ["Sr", "4a", 0, 0.2063, 0.331], ["Mn", "4a", 0, 0.4076, 0.1433], ["As", "4a", 0, 0.1663, 0.7215], ["As", "4a", 0, 0.44, 0.7976]], "relaxed_in": "r²SCAN+rVV10", "starting_structure": "a calculated one from the Alexandria database"}, "values": {"sites": {"Sr1": {"Vzz_1e21_V_per_m2": 4.53, "asymmetry": 0.27, "isotope": "87Sr", "quadrupole_coupling_size_MHz": 33.4, "highest_NQR_line_MHz": 5.54}, "Sr2": {"Vzz_1e21_V_per_m2": 5.91, "asymmetry": 0.46, "isotope": "87Sr", "quadrupole_coupling_size_MHz": 43.6, "highest_NQR_line_MHz": 7.14}, "Mn": {"Vzz_1e21_V_per_m2": -2.65, "asymmetry": 0.61, "isotope": "55Mn", "quadrupole_coupling_size_MHz": 21.2, "highest_NQR_line_MHz": 5.97}, "As1": {"Vzz_1e21_V_per_m2": -4.04, "asymmetry": 0.2, "Vzz_axis": "at 80° to its shortest bond (to Mn)", "isotope": "75As", "quadrupole_coupling_size_MHz": 30.4, "highest_NQR_line_MHz": 15.3}, "As2": {"Vzz_1e21_V_per_m2": 6.58, "asymmetry": 1.0, "isotope": "75As", "quadrupole_coupling_size_MHz": 49.5, "highest_NQR_line_MHz": 28.6}}}, "ground_state": {"method": "r²SCAN+rVV10", "program": "dft", "energy_above_hull_meV_per_atom": 30, "magnetic_order": "antiferromagnetic"}, "notes_on_the_results": {"notes": ["By Löwdin's projections, As1's p orbital along the axis of Vzz holds 1.43 electrons, and the two across it 1.40 each on average; As2's p orbital along the axis of Vzz holds 1.36 electrons, and the two across it 1.41 each on average. These counts move charge from anions to cations, so they compare only between sites with like neighbours, and to about 0.03 electron. In our tests an imbalance of under 0.2 electron followed the gradient poorly.", "Where the asymmetry is near 1, Vzz's sign and axis say little.", "The remaining notes are on the crystal's structure and ground state.", "The crystal lies 30 meV per atom above another structure of this formula, one from Alexandria in space group Ibam."]}, "run_times": {"this_property": ["r²SCAN+rVV10 single point with electric field gradients (20 atoms, 80 k-points, spin-polarised): 58 s on 16 vCPUs (AMD EPYC).", "r²SCAN+rVV10 single point (20 atoms, 80 k-points, spin-polarised): 78 s on 16 vCPUs (AMD EPYC).", "Together these used 36 vCPU-minutes."]}}